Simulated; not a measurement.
{"formula": "SrCuCr2O8", "space_group": "P-1", "property": "Bader charges", "method": {"name": "r²SCAN+U (U = 3 eV on Cu and 1 eV on Cr), with Bader's analysis of the density", "program": "our DFT code", "known_error": "In our tests on over 100 crystals, our DFT code's and VASP's mean charges of an element differed by 0.01 e in the median, and by about 0.3 e at most, in perchlorates, where our DFT code's match a calculation with all the electrons."}, "notes": ["Sites are numbered by element in the order of the structure's list, and are given only where an element's atoms differ by 0.05 e or more.", "A Bader charge is not an oxidation state: in a salt it's usually smaller, and in an alloy it also counts how the atoms share the space.", "Our own script averages the atoms' charges, and gives any maximum of the density on a bond between two like atoms of a non-metal or metalloid to those atoms.", "The remaining notes are on the crystal's structure and ground state.", "In our tests on ten oxides and oxychlorides of divalent Cu, the gap in r²SCAN with a U missed measured ones by 0.4 eV on average, and was from 1.0 too narrow to 0.4 too wide.", "r²SCAN+U can choose the wrong magnetic order, or give one to a crystal that really has none.", "With a U, an order of the d orbitals can distort a crystal far more than it really does."], "caution": "The crystal's structure or ground state is in some doubt; see the notes after the results.", "structure": {"cell": {"a": 4.874, "b": 4.896, "c": 7.571, "alpha": 71.36, "beta": 87.84, "gamma": 62.09}, "sites": [["Sr", "1a", 0, 0, 0], ["Cu", "1f", 0.5, 0, 0.5], ["Cr", "2i", 0.2621, 0.4893, 0.7397], ["O", "2i", 0.0711, 0.4834, 0.3119], ["O", "2i", 0.2428, 0.8562, 0.6713], ["O", "2i", 0.3341, 0.3423, 0.9698], ["O", "2i", 0.4529, 0.7812, 0.3368]], "relaxed_in": "r²SCAN+U (U = 3 eV on Cu and 1 eV on Cr)", "starting_structure": "a calculated one from the Alexandria database"}, "values": {"mean_charges_e": {"Sr": 1.71, "Cu": 1.36, "Cr": 2.17, "O": -0.93}, "charges_of_unlike_sites_e": {"O1": -0.88, "O2": -0.95, "O3": -0.95, "O4": -0.93}, "mean_basin_volumes_Å3": {"Sr": 17.4, "Cu": 8.9, "Cr": 7.0, "O": 13.7}}, "ground_state": {"method": "r²SCAN+U", "program": "our DFT code", "energy_above_hull_meV_per_atom": 60, "magnetic_order": "ferromagnetic", "kind_of_order_is_decided_in_this_method": false}, "notes_on_the_results": {"notes": ["The remaining notes are on the crystal's structure and ground state.", "The crystal's relaxation began in space group R-3 with 12 atoms in the primitive cell, and didn't keep that symmetry.", "The magnetic order is undecided, since the lowest states are too close to rank with confidence."]}, "run_times": {"this_property": ["Our DFT code, r²SCAN+U single point with Bader charges (12 atoms, 288 k-points, spin-polarised): 46 s on 16 vCPUs (AMD EPYC)."]}}